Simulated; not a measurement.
{"formula": "BiO(IO3)", "space_group": "Pca2_1", "property": "Raman spectrum", "method": {"name": "harmonic modes at Γ, from force constants by displacements in r²SCAN+rVV10, and Born charges and Raman tensors by perturbation theory in r²SCAN, with Placzek's formula for a powder's areas at 532 nm and 300 K, off resonance", "program": "The DFT code, with our own scripts for the modes, their symmetries and their areas", "known_error": "In our tests on 40 insulators, half of 110 measured Raman lines were met within 1.4%, and nine in ten within 7%; the line of largest area was the one that is measured strongest in 8 of 10 crystals (whose spectra we took from memory), and no efficiency was set against a measured one."}, "notes": ["Strongest means of largest area. Widths aren't calculated, and a narrow line may stand taller.", "Only a few kinds of bond are examined in naming a mode's motion, so it may also stretch others.", "Polar modes are given at their transverse frequencies, with only the Raman area that is scattered within about 15 cm⁻¹ of those. Their longitudinal and oblique waves scatter at other frequencies, and are left out of the lines, the total and the shares.", "The vibrations are calculated without spin–orbit coupling, which can shift them with such heavy atoms.", "Stability away from Γ wasn't calculated.", "The remaining notes are on the crystal's structure and ground state.", "Without spin–orbit coupling, a wide gap in r²SCAN+rVV10 of an oxide of Bi is typically within about 10% of the measured edge of absorption.", "With spin–orbit coupling a gap in r²SCAN+rVV10 is usually too narrow, so it needn't be nearer the real one than the gap without."], "caution": "Some of these results are doubtful; see the notes after them.", "structure": {"cell": {"a": 5.621, "b": 11.016, "c": 5.702}, "sites": [["Bi", "4a", 0.016, 0.1102, 0], ["I", "4a", 0.0021, 0.368, 0.4776], ["O", "4a", 0.1177, 0.2189, 0.3859], ["O", "4a", 0.1531, 0.7017, 0.227], ["O", "4a", 0.2398, 0.001, 0.7359], ["O", "4a", 0.2418, 0.4315, 0.1342]], "relaxed_in": "r²SCAN+rVV10", "starting_structure": "a measured one from the Crystallography Open Database"}, "values": {"lines_allowed_by_symmetry": 69, "strongest_line_cm-1": 653, "strongest_line_percent_of_area": 12, "strongest_line_efficiency_1e-9_per_cm_per_sr": 790, "total_efficiency_1e-9_per_cm_per_sr": 6400, "lines": [{"frequency_cm-1": 48, "symmetry": "A1", "area_percent_of_strongest": null, "kinetic_energy_and_motion": "I 40%, Bi 40%, O 20%"}, {"frequency_cm-1": 60, "symmetry": "B1", "area_percent_of_strongest": 6, "kinetic_energy_and_motion": "I 41%, Bi 41%, O 17%; shifts IO₃ groups"}, {"frequency_cm-1": 61, "symmetry": "B2", "area_percent_of_strongest": 18, "kinetic_energy_and_motion": "I 56%, O 39%; shifts IO₃ groups"}, {"frequency_cm-1": 62, "symmetry": "A2", "area_percent_of_strongest": 3, "kinetic_energy_and_motion": "Bi 63%, I 25%"}, {"frequency_cm-1": 67, "symmetry": "B2", "area_percent_of_strongest": 4, "kinetic_energy_and_motion": "Bi 91%"}, {"frequency_cm-1": 70, "symmetry": "A2", "area_percent_of_strongest": 5, "kinetic_energy_and_motion": "Bi 51%, I 36%"}, {"frequency_cm-1": 73, "symmetry": "A1", "area_percent_of_strongest": 10, "kinetic_energy_and_motion": "Bi 72%, O 20%"}, {"frequency_cm-1": 81, "symmetry": "A1", "area_percent_of_strongest": 18, "kinetic_energy_and_motion": "O 65%, I 22%"}, {"frequency_cm-1": 82, "symmetry": "A2", "area_percent_of_strongest": "<1", "kinetic_energy_and_motion": "Bi 79%"}, {"frequency_cm-1": 85, "symmetry": "B1", "area_percent_of_strongest": 1, "kinetic_energy_and_motion": "Bi 95%"}, {"frequency_cm-1": 91, "symmetry": "B2", "area_percent_of_strongest": 2, "kinetic_energy_and_motion": "Bi 40%, I 30%, O 30%"}, {"frequency_cm-1": 94, "symmetry": "A2", "area_percent_of_strongest": "<1", "kinetic_energy_and_motion": "Bi 97%"}, {"frequency_cm-1": 109, "symmetry": "A1", "area_percent_of_strongest": 45, "kinetic_energy_and_motion": "I 40%, Bi 35%, O 26%; shifts IO₃ groups"}, {"frequency_cm-1": 118, "symmetry": "B2", "area_percent_of_strongest": 3, "kinetic_energy_and_motion": "O 84%, I 15%; turns IO₃ groups"}, {"frequency_cm-1": 127, "symmetry": "B1", "area_percent_of_strongest": 8, "kinetic_energy_and_motion": "O 65%, I 32%"}, {"frequency_cm-1": 130, "symmetry": "A2", "area_percent_of_strongest": "<1", "kinetic_energy_and_motion": "O 49%, I 45%; shifts IO₃ groups"}, {"frequency_cm-1": 137, "symmetry": "A1", "area_percent_of_strongest": 53, "kinetic_energy_and_motion": "O 60%, Bi 21%, I 19%"}, {"frequency_cm-1": 137, "symmetry": "A2", "area_percent_of_strongest": "<1", "kinetic_energy_and_motion": "I 63%, O 37%; shifts IO₃ groups"}, {"frequency_cm-1": 146, "symmetry": "B1", "area_percent_of_strongest": 14, "kinetic_energy_and_motion": "I 59%, O 32%; shifts IO₃ groups"}, {"frequency_cm-1": 152, "symmetry": "B2", "area_percent_of_strongest": 1, "kinetic_energy_and_motion": "Bi 68%, I 18%"}, {"frequency_cm-1": 159, "symmetry": "B1", "area_percent_of_strongest": 3, "kinetic_energy_and_motion": "Bi 79%"}, {"frequency_cm-1": 159, "symmetry": "A1", "area_percent_of_strongest": 16, "kinetic_energy_and_motion": "Bi 35%, I 34%, O 31%"}, {"frequency_cm-1": 177, "symmetry": "B2", "area_percent_of_strongest": 6, "kinetic_energy_and_motion": "O 46%, Bi 31%, I 23%"}, {"frequency_cm-1": 178, "symmetry": "A1", "area_percent_of_strongest": 30, "kinetic_energy_and_motion": "O 62%, I 34%; turns IO₃ groups"}, {"frequency_cm-1": 184, "symmetry": "B1", "area_percent_of_strongest": 8, "kinetic_energy_and_motion": "O 57%, I 42%; turns IO₃ groups"}, {"frequency_cm-1": 186, "symmetry": "A2", "area_percent_of_strongest": 12, "kinetic_energy_and_motion": "O 54%, I 45%; turns IO₃ groups"}, {"frequency_cm-1": 191, "symmetry": "B1", "area_percent_of_strongest": 11, "kinetic_energy_and_motion": "O 72%, I 15%; turns IO₃ groups"}, {"frequency_cm-1": 197, "symmetry": "B2", "area_percent_of_strongest": "<1", "kinetic_energy_and_motion": "O 55%, I 43%; turns IO₃ groups"}, {"frequency_cm-1": 198, "symmetry": "A2", "area_percent_of_strongest": "<1", "kinetic_energy_and_motion": "O 90%; turns IO₃ groups"}, {"frequency_cm-1": 209, "symmetry": "A1", "area_percent_of_strongest": 11, "kinetic_energy_and_motion": "O 73%, Bi 23%; stretches Bi–O"}, {"frequency_cm-1": 234, "symmetry": "B1", "area_percent_of_strongest": 5, "kinetic_energy_and_motion": "O 84%; stretches Bi–O"}, {"frequency_cm-1": 245, "symmetry": "A1", "area_percent_of_strongest": 3, "kinetic_energy_and_motion": "O 87%; turns IO₃ groups"}, {"frequency_cm-1": 246, "symmetry": "A2", "area_percent_of_strongest": 3, "kinetic_energy_and_motion": "O 83%, I 17%; turns IO₃ groups"}, {"frequency_cm-1": 247, "symmetry": "B2", "area_percent_of_strongest": "<1", "kinetic_energy_and_motion": "O 90%; stretches Bi–O"}, {"frequency_cm-1": 250, "symmetry": "B2", "area_percent_of_strongest": 2, "kinetic_energy_and_motion": "O 86%"}, {"frequency_cm-1": 251, "symmetry": "B1", "area_percent_of_strongest": 1, "kinetic_energy_and_motion": "O 88%"}, {"frequency_cm-1": 258, "symmetry": "A1", "area_percent_of_strongest": 5, "kinetic_energy_and_motion": "O 91%; bends IO₃ groups"}, {"frequency_cm-1": 281, "symmetry": "A2", "area_percent_of_strongest": "<1", "kinetic_energy_and_motion": "O 98%; stretches Bi–O"}, {"frequency_cm-1": 294, "symmetry": "B2", "area_percent_of_strongest": 5, "kinetic_energy_and_motion": "O 94%; turns IO₃ groups"}, {"frequency_cm-1": 297, "symmetry": "A1", "area_percent_of_strongest": 14, "kinetic_energy_and_motion": "O 97%; stretches Bi–O"}, {"frequency_cm-1": 315, "symmetry": "A2", "area_percent_of_strongest": 5, "kinetic_energy_and_motion": "O 95%; bends IO₃ groups"}, {"frequency_cm-1": 323, "symmetry": "B1", "area_percent_of_strongest": 5, "kinetic_energy_and_motion": "O 95%; bends IO₃ groups"}, {"frequency_cm-1": 327, "symmetry": "A1", "area_percent_of_strongest": 4, "kinetic_energy_and_motion": "O 98%; stretches Bi–O"}, {"frequency_cm-1": 356, "symmetry": "A2", "area_percent_of_strongest": 2, "kinetic_energy_and_motion": "O 99%; bends IO₃ groups"}, {"frequency_cm-1": 356, "symmetry": "B1", "area_percent_of_strongest": 2, "kinetic_energy_and_motion": "O 96%; bends IO₃ groups"}, {"frequency_cm-1": 374, "symmetry": "B2", "area_percent_of_strongest": 2, "kinetic_energy_and_motion": "O 88%; bends IO₃ groups"}, {"frequency_cm-1": 375, "symmetry": "A1", "area_percent_of_strongest": 6, "kinetic_energy_and_motion": "O 94%; bends IO₃ groups"}, {"frequency_cm-1": 376, "symmetry": "B2", "area_percent_of_strongest": 5, "kinetic_energy_and_motion": "O 90%; bends IO₃ groups"}, {"frequency_cm-1": 390, "symmetry": "B1", "area_percent_of_strongest": 7, "kinetic_energy_and_motion": "O 99%; stretches Bi–O"}, {"frequency_cm-1": 397, "symmetry": "A2", "area_percent_of_strongest": "<1", "kinetic_energy_and_motion": "O 97%; stretches Bi–O"}, {"frequency_cm-1": 401, "symmetry": "A1", "area_percent_of_strongest": 13, "kinetic_energy_and_motion": "O 91%; bends IO₃ groups"}, {"frequency_cm-1": 404, "symmetry": "B2", "area_percent_of_strongest": 6, "kinetic_energy_and_motion": "O 99%; stretches Bi–O"}, {"frequency_cm-1": 411, "symmetry": "A2", "area_percent_of_strongest": 9, "kinetic_energy_and_motion": "O 93%; bends IO₃ groups"}, {"frequency_cm-1": 415, "symmetry": "B1", "area_percent_of_strongest": 5, "kinetic_energy_and_motion": "O 93%; bends IO₃ groups"}, {"frequency_cm-1": 476, "symmetry": "B2", "area_percent_of_strongest": 1, "kinetic_energy_and_motion": "O 96%; stretches Bi–O"}, {"frequency_cm-1": 488, "symmetry": "B1", "area_percent_of_strongest": "<1", "kinetic_energy_and_motion": "O 98%; stretches Bi–O"}, {"frequency_cm-1": 499, "symmetry": "A2", "area_percent_of_strongest": "<1", "kinetic_energy_and_motion": "O 99%; stretches Bi–O"}, {"frequency_cm-1": 624, "symmetry": "B1", "area_percent_of_strongest": 62, "kinetic_energy_and_motion": "O 90%; stretches I–O antisymmetrically"}, {"frequency_cm-1": 630, "symmetry": "A2", "area_percent_of_strongest": 2, "kinetic_energy_and_motion": "O 90%; stretches I–O antisymmetrically"}, {"frequency_cm-1": 649, "symmetry": "B2", "area_percent_of_strongest": 42, "kinetic_energy_and_motion": "O 90%; stretches I–O"}, {"frequency_cm-1": 653, "symmetry": "A1", "area_percent_of_strongest": 100, "kinetic_energy_and_motion": "O 91%; stretches I–O"}, {"frequency_cm-1": 679, "symmetry": "A2", "area_percent_of_strongest": 24, "kinetic_energy_and_motion": "O 90%; stretches I–O antisymmetrically"}, {"frequency_cm-1": 691, "symmetry": "A1", "area_percent_of_strongest": 71, "kinetic_energy_and_motion": "O 89%; stretches I–O antisymmetrically"}, {"frequency_cm-1": 694, "symmetry": "B1", "area_percent_of_strongest": 6, "kinetic_energy_and_motion": "O 88%; stretches I–O antisymmetrically"}, {"frequency_cm-1": 715, "symmetry": "B2", "area_percent_of_strongest": 3, "kinetic_energy_and_motion": "O 86%; stretches I–O antisymmetrically"}, {"frequency_cm-1": 727, "symmetry": "B2", "area_percent_of_strongest": 3, "kinetic_energy_and_motion": "O 93%; stretches I–O"}, {"frequency_cm-1": 766, "symmetry": "B1", "area_percent_of_strongest": 19, "kinetic_energy_and_motion": "O 93%; stretches I–O symmetrically"}, {"frequency_cm-1": 772, "symmetry": "A1", "area_percent_of_strongest": 73, "kinetic_energy_and_motion": "O 89%; stretches I–O"}, {"frequency_cm-1": 779, "symmetry": "A2", "area_percent_of_strongest": "<1", "kinetic_energy_and_motion": "O 93%; stretches I–O symmetrically"}], "optical_modes_by_where_symmetry_allows_them": {"Raman": "18A2", "Raman and infrared": "17A1 + 17B1 + 17B2"}, "mean_electronic_permittivity": 5.34}, "ground_state": {"method": "r²SCAN+rVV10", "program": "dft", "energy_above_hull_meV_per_atom": 0, "magnetic_order": "none"}, "notes_on_the_results": {"notes": ["Its lines under 50 cm⁻¹ aren't counted among the strongest, in the shares or in the efficiencies. They lie close to the laser's own line, and their areas go nearly as the inverse square of an unsure frequency. As calculated, and in percent of the strongest line above 50 cm⁻¹, the area is 7 at 48 cm⁻¹.", "The line at 772 cm⁻¹ is 73% as strong as the strongest, so the calculation's error could make them change places.", "In the vibration at 653 cm⁻¹, with the largest move of an atom taken as 0.1 Å, the first-order changes of length include −0.03 to +0.11 Å for I–O (1.83 to 1.84 Å long) and 0.00 to +0.02 Å for Bi–O (2.27 to 2.57 Å long, and changing most at 2.47).", "For the three strongest lines above 50 cm⁻¹, the sites with at least 15% of the kinetic energy are: O2 (46%) and O4 (42%) in the A1 line at 653 cm⁻¹; O1 (64%) and O2 (20%) in the A1 line at 772 cm⁻¹; O4 (42%), O2 (24%) and O1 (22%) in the A1 line at 691 cm⁻¹. An element's sites are numbered in the structure's order.", "With a least direct gap of only 3.02 eV in r²SCAN+rVV10, the Raman strengths are rough, and in our test a gap of 1.2 eV gave ZnO the wrong strongest line. They grow fast as a gap narrows, so any error in the gap shows in them, and a laser of 2.33 eV that is near the real gap, or above it, gives other strengths, by resonance."]}, "run_times": {"this_property": ["r²SCAN+rVV10 finite-difference Γ-point phonons with their ground state (24 atoms, 24 k-points): 3.6 min on 16 vCPUs (Intel Xeon).", "r²SCAN DFPT permittivity and Born charges with their ground state (24 atoms, 24 k-points, further k-points of its own for the field's response): 59 s on 16 vCPUs (Intel Xeon).", "r²SCAN DFPT Raman tensors and χ⁽²⁾ with their ground state (24 atoms, 18 k-points, 32-point k-mesh for the density and further k-points of its own for the field's response): 4.9 min on 16 vCPUs (Intel Xeon).", "Together these used 2.5 vCPU-hours."]}}